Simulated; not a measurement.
{"formula": "Ta2MnRu3", "space_group": "P4/mmm", "property": "Bader charges", "method": {"name": "r²SCAN, with Bader's analysis of the density", "program": "our DFT code", "known_error": "In our tests on over 100 crystals, our DFT code's and VASP's mean charges of an element differed by 0.01 e in the median, and by about 0.3 e at most, in perchlorates, where our DFT code's match a calculation with all the electrons."}, "notes": ["Sites are numbered by element in the order of the structure's list, and are given only where an element's atoms differ by 0.05 e or more.", "A Bader charge is not an oxidation state: in a salt it's usually smaller, and in an alloy it also counts how the atoms share the space.", "Our own script averages the atoms' charges, and gives any maximum of the density on a bond between two like atoms of a non-metal or metalloid to those atoms.", "Electrons between the atoms, as in an electride, count as an atom's unless the density has a maximum there.", "The values leave out spin–orbit coupling.", "The remaining notes are on the crystal's structure and ground state.", "r²SCAN can give a metal moments that are too large, or that the real one lacks, and can choose the wrong order."], "caution": "The crystal's structure or ground state is in some doubt; see the notes after the results.", "structure": {"cell": {"a": 3.154, "c": 9.21}, "sites": [["Ta", "2g", 0, 0, 0.3221], ["Mn", "1a", 0, 0, 0], ["Ru", "1d", 0.5, 0.5, 0.5], ["Ru", "2h", 0.5, 0.5, 0.1695]], "relaxed_in": "r²SCAN", "starting_structure": "a calculated one from the Alexandria database"}, "values": {"mean_charges_e": {"Ta": 1.32, "Mn": 0.66, "Ru": -1.1}, "charges_of_unlike_sites_e": {"Ru1": -1.17, "Ru2": -1.07}, "mean_basin_volumes_Å3": {"Ta": 12.9, "Mn": 11.3, "Ru": 18.2}}, "ground_state": {"method": "r²SCAN", "program": "our DFT code", "energy_above_hull_meV_per_atom": 0, "magnetic_order": "antiferromagnetic", "kind_of_order_is_decided_in_this_method": false}, "notes_on_the_results": {"notes": ["The remaining notes are on the crystal's structure and ground state.", "The magnetic order is undecided, since the lowest states are too close to rank with confidence."]}, "run_times": {"this_property": ["Our DFT code, r²SCAN single point with Bader charges (12 atoms, 484 k-points, spin-polarised): 31 s on 16 vCPUs (AMD EPYC)."]}}